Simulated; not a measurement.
{"formula": "BaPdAs", "space_group": "P-6m2", "property": "orbital make-up of the electronic states", "method": {"name": "r²SCAN+rVV10, with Löwdin's projections of the states", "program": "our DFT code", "known_error": "In our tests on 61 crystals, our DFT code and VASP agreed within 0.05 eV on a centre and 1 point on a share nine times in ten, but another choice of orbitals often changes a share by 10 to 60% of itself, and typically moves a centre by 0.1 eV, or by 0.3 for an early metal's d and 0.7 for a metal's p."}, "notes": ["Our DFT code projects the states on free atoms' orbitals, made orthogonal by Löwdin's method, and our own script averages over energy, so counts and shares are approximate.", "A shell's centre is the mean energy of the middle 80% of its filled states, over all its element's atoms, and its marks are the means around their 10% and 90% points. Its count includes its share of the bonds, so a formally empty shell has one too.", "Energies are from the Fermi level, and states are counted down to −12 eV, or −17 for Ba 5p, As 4s and As 4p. A shell may have gaps between its marks, so its centre is a mean and needn't be a level. Weight in a distant band can pull a mark far out, and the centre too.", "Densities of states are of both spins, and are converged to about 5%, except beside narrow peaks and in dips. Those at the Fermi level are averaged over about 0.1 eV, so beside a steep edge they take in its tail.", "The rest of the states lies in shells that aren't named, such as most elements' outer s, or in no orbital, as between the atoms. Most metals' empty p shells aren't projected on, so their neighbours' counts and shares take in part of that weight.", "The empty d shell of Ba is projected on for the shares, and not for the counts.", "The d shell of Ba is wide enough to take in part of the neighbours' states, so its weight at the Fermi level can be too high.", "These states are calculated without spin–orbit coupling, which would split Ba 5p."], "values": {"filled_shells": {"Ba 5p": {"electrons_per_atom": 6.0, "centre_eV": -13.1, "lower_mark_eV": -13.4, "upper_mark_eV": -12.3}, "Pd 4d": {"electrons_per_atom": 9.4, "centre_eV": -2.71, "lower_mark_eV": -4.1, "upper_mark_eV": -1.2}, "As 4s": {"electrons_per_atom": 1.7, "centre_eV": -10.4, "lower_mark_eV": -11.5, "upper_mark_eV": -7.0}, "As 4p": {"electrons_per_atom": 4.2, "centre_eV": -2.28, "lower_mark_eV": -4.3, "upper_mark_eV": -0.3}}, "states_at_the_fermi_level_per_eV_per_atom": 0.49, "mean_states_per_eV_per_atom_in_ranges_from_the_fermi_level": {"−1.5 to 0 eV": 0.79, "−0.3 to 0 eV": 0.94, "0 to 0.3 eV": 0.35, "0 to 1.5 eV": 0.25}, "shares_at_the_fermi_level_percent": {"As 4p": 47, "Pd 4d": 30, "Ba 5d": 16, "As 4s": 1, "the rest": 5}, "states_at_the_fermi_level_per_eV_per_atom_of_its_element": {"Ba 5d": 0.24, "Pd 4d": 0.44, "As 4s": 0.021, "As 4p": 0.69}}, "structure": {"cell": {"a": 4.339, "c": 4.744}, "sites": [["Ba", "1a", 0, 0, 0], ["Pd", "1d", "1/3", "2/3", 0.5], ["As", "1f", "2/3", "1/3", 0.5]], "relaxed_in": "r²SCAN+rVV10", "starting_structure": "a calculated one from the Materials Project"}, "ground_state": {"method": "r²SCAN+rVV10", "program": "our DFT code", "energy_above_hull_meV_per_atom": 0, "magnetic_order": "none"}, "notes_on_the_results": {"notes": ["Within 1.5 eV of the Fermi level the density of states, per eV and atom and averaged over about 0.1 eV, is highest (1.21) at −0.25 eV. It stays above half of that from −1.03 to −0.03 eV. Within 1.5 eV of the Fermi level it is lowest (0.16) at +1.20 eV."]}, "run_times": {"this_property": ["Our DFT code, r²SCAN+rVV10 single point with density of states, 2 runs (3 atoms, 800 k-points, 4,536-point k-mesh for the density of states): 34 s each on 4 vCPUs (Intel Xeon).", "Of these, the runs added for the analysis of the shells used 2.3 vCPU-minutes.", "Of these, the runs added for the analysis of the Fermi level used 2.3 vCPU-minutes."]}}